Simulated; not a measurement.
{"formula": "Na2BeSiO4", "space_group": "P2_1/c", "property": "electronic permittivity and Born charges", "method": {"name": "HSE06 perturbation theory, with the ions held, on the structure from r²SCAN", "program": "dft", "known_error": "In our tests of HSE06 on 19 crystals without moments, the electronic permittivity was typically 2% from the measured one, and at worst 35% too low."}, "notes": ["The indices and the reflectance, at normal incidence, hold well below the gap and above the vibrations, and the polarisability is by Clausius and Mossotti's relation. A single permittivity is a mean over directions, and the single index and the reflectance follow from the mean electronic permittivity. The principal indices are listed lowest first, and the birefringence is their spread.", "Tensors have x along a and y in the plane of a and b, and a Born tensor is that of the atom at its site's listed position, with a row for each direction of the field. An element's sites are numbered in the structure's order.", "The structure's stability wasn't tested in HSE06.", "The remaining notes are on the crystal's structure and ground state.", "The gap in r²SCAN is typically 20 to 30% too narrow, by our tests."], "values": {"electronic_permittivity": 2.45, "refractive_index": 1.56, "principal_refractive_indices": [1.558, 1.567, 1.567], "birefringence": 0.009, "reflectance_below_the_gap": 0.048, "electronic_polarisability_Å3_per_formula_unit": 6.66, "electronic_permittivity_tensor": [[2.43, 0, 0.01], [0, 2.46, 0], [0.01, 0, 2.45]], "born_charges_e": [{"site": "Na1", "mean": 1.05, "tensor": [[1.08, -0.01, 0], [-0.04, 1.03, -0.02], [0.02, -0.01, 1.03]]}, {"site": "Na2", "mean": 1.09, "tensor": [[1.1, 0.01, 0], [0.02, 1.09, 0.05], [-0.01, 0.02, 1.09]]}, {"site": "Be", "mean": 1.86, "tensor": [[1.76, 0.03, 0.04], [-0.18, 1.89, -0.14], [-0.11, -0.16, 1.94]]}, {"site": "Si", "mean": 2.91, "tensor": [[2.98, -0.07, -0.06], [0.06, 2.9, 0.03], [0.07, 0.01, 2.86]]}, {"site": "O1", "mean": -1.67, "tensor": [[-2.12, 0.18, 0.13], [0.15, -1.45, -0.03], [0.11, -0.03, -1.43]]}, {"site": "O2", "mean": -1.73, "tensor": [[-1.61, -0.36, -0.09], [-0.45, -2.23, -0.23], [-0.12, -0.25, -1.35]]}, {"site": "O3", "mean": -1.72, "tensor": [[-1.62, 0.05, 0.37], [-0.01, -1.31, 0.06], [0.45, 0.06, -2.23]]}, {"site": "O4", "mean": -1.8, "tensor": [[-1.57, 0.44, -0.4], [0.45, -1.91, 0.22], [-0.42, 0.22, -1.9]]}]}, "structure": {"cell": {"a": 7.023, "b": 4.938, "c": 9.896, "beta": 90.03}, "sites": [["Na", "4e", 0.0015, 0.2097, 0.1102], ["Na", "4e", 0.2642, 0.6837, 0.1397], ["Be", "4e", 0.499, 0.6582, 0.412], ["Si", "4e", 0.278, 0.156, 0.3419], ["O", "4e", 0.0605, 0.2354, 0.3756], ["O", "4e", 0.3143, 0.6635, 0.8787], ["O", "4e", 0.3174, 0.207, 0.1807], ["O", "4e", 0.4385, 0.168, 0.9254]], "relaxed_in": "r²SCAN", "starting_structure": "a calculated one from the Materials Project"}, "ground_state": {"method": "r²SCAN", "program": "dft", "energy_above_hull_meV_per_atom": 0, "magnetic_order": "none"}, "run_times": {"this_property": ["HSE06 single point (32 atoms, 12 k-points): 18 s on 16 vCPUs (Intel Xeon).", "HSE06 DFPT permittivity and Born charges with their ground state (32 atoms, 12 k-points, further k-points of its own for the field's response): 1.7 min on 16 vCPUs (Intel Xeon).", "Together these used 31 vCPU-minutes."]}}